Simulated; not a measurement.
{"formula": "SiC", "crystal": "3C-SiC", "space_group": "F-43m", "property": "how much a point defect lowers the lattice thermal conductivity", "of": {"defect": "Cu on C's site", "site": "4c (0.25, 0.25, 0.25)", "charge": 0, "unpaired_electrons": 3, "guest's_distance_from_that_site_in_r²SCAN_Å": 0.0, "masses_amu": {"Cu": 63.5, "C": 12.0}, "1e20_per_cm3_as_percent_of_the_atoms": 0.1}, "series": ["Defects on C's site in 3C-SiC, at a charge of 0, as scatterers of heat", "Cu on C's site in 3C-SiC, at each charge, as a scatterer of heat", "Cu on C's site in different crystals, at a charge of 0, as a scatterer of heat"], "method": {"programs": "VASP 6.6.1 for the forces, phono3py 4.13 for three-phonon scattering and the Boltzmann equation, FourPhonon 1.3 for four-phonon scattering, and our own scripts for the sum over the three lowest branches, isotope scattering (by Tamura's formula), relaxations, force constants and T-matrix", "steps": ["The defect's spin and starting structure were taken from a separate search of ours in VASP, among several structures. By that search's energies in r²SCAN, set against HSE06's band edges, this is its stable charge for Fermi levels from 1.82 to 2.23 eV above the valence-band top, in a gap of 2.23 eV.", "It was relaxed in r²SCAN in supercells of 64 and 216 sites, and from r²SCAN's structure in HSE06 and in PBEsol in 64, each at that method's own lattice constants, with its spin held. Since one k-point can distort a defect in the small supercell, r²SCAN relaxed it there with 4 symmetric ones, and the force that one alone then leaves was taken out of the other two methods' relaxations. Its distances and stretching constants are given for the large supercell in r²SCAN, and for the small one in the other two. ", "In each of those, force constants were calculated for the guest and its first neighbours, and for any far-moved or spin-bearing atoms and their neighbours, by moves of ±0.02 Å, with symmetry used for equivalent atoms. In r²SCAN's small supercell that was done for the nearest 17 atoms, out to about the second neighbours, and every method takes the outer ones' part from there. HSE06 and PBEsol take the change from the small supercell to the large one from r²SCAN. Further out, to about 8 Å, the change in the force constants comes from the defect's strain and the pure crystal's third-order constants.", "Each phonon's rate of scattering is the T-matrix's, which holds to all orders for one defect in an endless crystal (after Mingo and others, 2010). It's averaged over the defect's orientations, multiplied by the concentration, and added to the phonon's other rates. A rate that is given for a frequency is a weighted mean over the phonons within about 12% of it, each scaled to it as the fourth power (or within about 20% and as the square, for the pure crystal's). So near a sharp resonance it can be far from the rate at that very frequency. Mass and bonds interfere, so their separate parts don't add up to the whole. A resonance here is a frequency at which one scattering channel's phase shift rises through an odd multiple of π/2, where that channel scatters as strongly as it can. It may be sharp or very broad, and is counted only if the shift goes on by at least 0.1π before it falls back. The shifts are found with the crystal's spectrum smoothed over about 0.2% of its highest frequency, so a resonance that needs a sharper feature of that spectrum, such as a flat band's edge, isn't counted. In 200 tests on coarser grids of frequencies and wavevectors, 96% gave the same result within 3%. In the others the lowest resonance moved by up to 60%, or was found on only one grid.", "The pure crystal was relaxed in each method, at 0 K and with no thermal expansion. HSE06's was relaxed in r²SCAN with the hybrid's change in the forces and stress added, as found in a supercell of 64 atoms.", "Its harmonic force constants come from moving each atom by ±0.02 Å, in r²SCAN in a supercell of 216 atoms. HSE06's and PBEsol's are those, plus the method's own difference from r²SCAN in 64 atoms. Each supercell has one k-point, away from Γ, and a cutoff of 420 eV. The dipoles' long-range part has VASP's Born charges in PBEsol, and the electronic permittivity in r²SCAN from our DFT code. It's multiplied by 1.02 in HSE06 and 0.92 in PBEsol, as fitted to their distant force constants.", "Its third- and fourth-order constants were fitted to the forces in small, randomly shaken supercells, in r²SCAN and in PBEsol. HSE06 has no fit of its own. It takes r²SCAN's, with the third order multiplied by 1.02, the ratio of the two methods' cubic forces in one shaken supercell.", "The conductivity is the lattice's alone, with three-phonon, four-phonon and natural isotope scattering, and is a mean over directions unless one is named. Relaxation times were summed over a mesh of 29,791 wavevectors, except in the three lowest branches, which our own script summed over 6,000 distinct ones that crowd towards Γ. There the three- and four-phonon rates are interpolated, with the three-phonon ones near Γ calculated on meshes two and four times as fine. For longer waves than were calculated, both are taken to fall as the square of the frequency. What the full solution of the Boltzmann equation adds to the relaxation times' result was taken from a mesh of 9,261 wavevectors, and the tunnelling between branches was added."], "known_error": "This method missed our pass mark against measurements at 300 K. For 11 impurities that give few free carriers, r²SCAN's added thermal resistivity is typically off by a factor of 1.6, either way, where the mark was 1.5. The worst three are off by 2.5 to 3, and the conductivity itself typically by 22%. Of 21 pairs of their samples that differ clearly, 15 are in the right order. A twelfth impurity gave no result. The change in the force constants is cut off beyond the nearest atoms, in every method alike. Against r²SCAN's own forces for a frozen sound wave, on ten dopants, that put the bonds' part of the scattering off by about 10% in the middle of the acoustic band, and by a typical factor of 1.5 (2.7 at worst) at the lowest frequencies tested, either way. Against published calculations of 12 defects, r²SCAN's added resistivity is within 40% for nine. For three shallow dopants it's about two to four times smaller than theirs, which we haven't explained."}, "results": {"r²SCAN": {"mean_conductivity_at_300_K_W_per_m_K": {"pure": 477, "1e17 per cm³": 473, "1e18 per cm³": 450, "1e19 per cm³": 361, "1e20 per cm³": 190, "1e21 per cm³": 63.1}, "defects_per_cm3_that_lower_it_by": {"a tenth": 2.2e+18, "half": 5.4e+19}, "with_1e20_defects_per_cm3": {"fall_at_300_K_percent": 60, "added_thermal_resistivity_at_300_K_m_K_per_kW": 3.2, "conductivity_at_300_K_with_part_of_the_scattering_W_per_m_K": {"the change of mass alone": 232, "the change of the bonds alone": 244}, "other_conductivities_W_per_m_K": {"at 200 K": {"pure": 921, "with_defects": 266}, "at 400 K": {"pure": 317, "with_defects": 152}, "at 600 K": {"pure": 190, "with_defects": 110}, "with boundaries that limit free paths to 20 nm, at 300 K": {"pure": 37.9, "with_defects": 28.9}, "with boundaries that limit free paths to 100 nm, at 300 K": {"pure": 115, "with_defects": 61.8}, "with boundaries that limit free paths to 1000 nm, at 300 K": {"pure": 282, "with_defects": 101}}, "below_which_half_of_the_heat_is_carried_by_relaxation_times_at_300_K": {"frequency_THz": {"pure": 5.7}, "free_path_nm": {"pure": 470}}, "mean_scattering_rates_of_phonons_at_300_K_per_ns": {"2 THz": {"by_the_defects": 0.6, "by_their_mass_alone": 0.25, "by_their_bonds_alone": 0.18, "in_the_pure_crystal": 1.9}, "3 THz": {"by_the_defects": 7.5, "by_their_mass_alone": 1.6, "by_their_bonds_alone": 1.1, "in_the_pure_crystal": 9.2}, "4 THz": {"by_the_defects": 370, "by_their_mass_alone": 7.1, "by_their_bonds_alone": 4.8, "in_the_pure_crystal": 8.1}, "6 THz": {"by_the_defects": 63, "by_their_mass_alone": 110, "by_their_bonds_alone": 200, "in_the_pure_crystal": 25}, "8 THz": {"by_the_defects": 100, "by_their_mass_alone": 130, "by_their_bonds_alone": 120, "in_the_pure_crystal": 28}, "12 THz": {"by_the_defects": 110, "by_their_mass_alone": 53, "by_their_bonds_alone": 100, "in_the_pure_crystal": 100}}}, "lowest_resonance": {"frequency_THz": 4.2}, "the_guest's_neighbours": [{"to": "4 Si", "distance_Å": 2.12, "stretching_constant_eV_per_Å2": 12.5}], "C's_neighbours_in_the_pure_crystal": [{"to": "4 Si", "distance_Å": 1.89, "stretching_constant_eV_per_Å2": 10.0}], "principal_stiffnesses_against_moving_that_atom_alone_eV_per_Å2": {"Cu": [18.7, 18.7, 18.7], "C in the pure crystal": [25.4, 25.4, 25.4]}}, "HSE06": {"mean_conductivity_at_300_K_W_per_m_K": {"pure": 517, "1e17 per cm³": 512, "1e18 per cm³": 486, "1e19 per cm³": 386, "1e20 per cm³": 193, "1e21 per cm³": 60.8}, "defects_per_cm3_that_lower_it_by": {"a tenth": 2.1e+18, "half": 4.7e+19}, "with_1e20_defects_per_cm3": {"fall_at_300_K_percent": 63, "added_thermal_resistivity_at_300_K_m_K_per_kW": 3.2, "conductivity_at_300_K_with_part_of_the_scattering_W_per_m_K": {"the change of mass alone": 243, "the change of the bonds alone": 240}, "other_conductivities_W_per_m_K": {"at 200 K": {"pure": 986, "with_defects": 262}, "at 400 K": {"pure": 344, "with_defects": 156}, "at 600 K": {"pure": 207, "with_defects": 114}, "with boundaries that limit free paths to 20 nm, at 300 K": {"pure": 39.1, "with_defects": 29.6}, "with boundaries that limit free paths to 100 nm, at 300 K": {"pure": 121, "with_defects": 63.6}, "with boundaries that limit free paths to 1000 nm, at 300 K": {"pure": 305, "with_defects": 104}}, "below_which_half_of_the_heat_is_carried_by_relaxation_times_at_300_K": {"frequency_THz": {"pure": 5.8}, "free_path_nm": {"pure": 510}}, "mean_scattering_rates_of_phonons_at_300_K_per_ns": {"2 THz": {"by_the_defects": 0.72, "by_their_mass_alone": 0.25, "by_their_bonds_alone": 0.23, "in_the_pure_crystal": 1.9}, "3 THz": {"by_the_defects": 12, "by_their_mass_alone": 1.6, "by_their_bonds_alone": 1.4, "in_the_pure_crystal": 8.5}, "4 THz": {"by_the_defects": 630, "by_their_mass_alone": 7.1, "by_their_bonds_alone": 7.2, "in_the_pure_crystal": 7.4}, "6 THz": {"by_the_defects": 55, "by_their_mass_alone": 110, "by_their_bonds_alone": 300, "in_the_pure_crystal": 22}, "8 THz": {"by_the_defects": 110, "by_their_mass_alone": 120, "by_their_bonds_alone": 120, "in_the_pure_crystal": 28}, "12 THz": {"by_the_defects": 120, "by_their_mass_alone": 51, "by_their_bonds_alone": 110, "in_the_pure_crystal": 91}}}, "lowest_resonance": {"frequency_THz": 4.0}, "the_guest's_neighbours": [{"to": "4 Si", "distance_Å": 2.12, "stretching_constant_eV_per_Å2": 12.5}], "C's_neighbours_in_the_pure_crystal": [{"to": "4 Si", "distance_Å": 1.88, "stretching_constant_eV_per_Å2": 10.5}], "principal_stiffnesses_against_moving_that_atom_alone_eV_per_Å2": {"Cu": [17.4, 17.5, 17.5], "C in the pure crystal": [26.1, 26.1, 26.1]}}, "PBEsol": {"mean_conductivity_at_300_K_W_per_m_K": {"pure": 463, "1e17 per cm³": 459, "1e18 per cm³": 435, "1e19 per cm³": 344, "1e20 per cm³": 170, "1e21 per cm³": 53.7}, "defects_per_cm3_that_lower_it_by": {"a tenth": 2.1e+18, "half": 4.5e+19}, "with_1e20_defects_per_cm3": {"fall_at_300_K_percent": 63, "added_thermal_resistivity_at_300_K_m_K_per_kW": 3.7, "conductivity_at_300_K_with_part_of_the_scattering_W_per_m_K": {"the change of mass alone": 221, "the change of the bonds alone": 208}, "other_conductivities_W_per_m_K": {"at 200 K": {"pure": 892, "with_defects": 234}, "at 400 K": {"pure": 306, "with_defects": 137}, "at 600 K": {"pure": 182, "with_defects": 100}, "with boundaries that limit free paths to 20 nm, at 300 K": {"pure": 37.5, "with_defects": 28.1}, "with boundaries that limit free paths to 100 nm, at 300 K": {"pure": 113, "with_defects": 59.1}, "with boundaries that limit free paths to 1000 nm, at 300 K": {"pure": 279, "with_defects": 94.7}}, "below_which_half_of_the_heat_is_carried_by_relaxation_times_at_300_K": {"frequency_THz": {"pure": 5.5}, "free_path_nm": {"pure": 510}}, "mean_scattering_rates_of_phonons_at_300_K_per_ns": {"2 THz": {"by_the_defects": 0.98, "by_their_mass_alone": 0.29, "by_their_bonds_alone": 0.33, "in_the_pure_crystal": 2.6}, "3 THz": {"by_the_defects": 24, "by_their_mass_alone": 1.9, "by_their_bonds_alone": 2.1, "in_the_pure_crystal": 8.7}, "4 THz": {"by_the_defects": 430, "by_their_mass_alone": 9.0, "by_their_bonds_alone": 12, "in_the_pure_crystal": 7.2}, "6 THz": {"by_the_defects": 60, "by_their_mass_alone": 140, "by_their_bonds_alone": 210, "in_the_pure_crystal": 25}, "8 THz": {"by_the_defects": 130, "by_their_mass_alone": 95, "by_their_bonds_alone": 140, "in_the_pure_crystal": 32}, "12 THz": {"by_the_defects": 130, "by_their_mass_alone": 57, "by_their_bonds_alone": 110, "in_the_pure_crystal": 100}}}, "lowest_resonance": {"frequency_THz": 3.7}, "the_guest's_neighbours": [{"to": "4 Si", "distance_Å": 2.13, "stretching_constant_eV_per_Å2": 12.0}], "C's_neighbours_in_the_pure_crystal": [{"to": "4 Si", "distance_Å": 1.89, "stretching_constant_eV_per_Å2": 10.1}], "principal_stiffnesses_against_moving_that_atom_alone_eV_per_Å2": {"Cu": [16.7, 16.7, 16.7], "C in the pure crystal": [24.3, 24.3, 24.3]}}}, "agreement": "At 300 K, 1e20 of these defects per cm³ lower the mean conductivity by 60% in r²SCAN, 63% in HSE06 and 63% in PBEsol. So the methods agree closely on the added resistivity, whose largest value is 1.17 times the smallest. Beside that of the C that it replaces, the guest's mean stiffness is 26% lower in r²SCAN, 33% lower in HSE06 and 31% lower in PBEsol. In every method the changes of mass and of the bonds scatter about equally. The lowest resonance is at 4.2 THz in r²SCAN, 4.0 THz in HSE06 and 3.7 THz in PBEsol.", "structure": {"host": {"cell_in_Å": {"r²SCAN": {"a": 4.354}, "HSE06": {"a": 4.344}, "PBEsol": {"a": 4.358}}, "sites_in_r²SCAN": [["Si", "4a", 0.0, 0.0, 0.0], ["C", "4c", 0.25, 0.25, 0.25]], "starting_structure": "a measured one from the Crystallography Open Database"}, "the_guest's_place_in_r²SCAN_as_fractions_of_the_cell": [0.249, 0.249, 0.251], "nearby_atoms_in_r²SCAN_in_Å_from_the_guest_with_x_along_a_and_y_in_the_plane_of_a_and_b": [["Cu", 0.0, 0.0, 0.0], ["Si", -1.22, -1.22, -1.23], ["Si", 1.22, 1.22, -1.22], ["Si", 1.23, -1.22, 1.22], ["Si", -1.22, 1.23, 1.22], ["C", -2.22, -2.22, 0.0], ["C", 0.0, -2.22, 2.22], ["C", -2.22, 0.0, 2.22], ["C", 2.23, 2.23, 0.0], ["C", -2.22, 0.01, -2.23], ["C", 0.0, 2.23, -2.23], ["C", 2.23, 0.01, 2.22], ["C", 2.23, -2.22, -0.01], ["C", 0.01, -2.22, -2.23], ["C", 2.23, 0.0, -2.23], ["C", -2.22, 2.23, -0.01], ["C", 0.01, 2.23, 2.22]]}, "notes": {"on all the methods": ["These values are for this defect alone, spread at random, with no clusters or precipitates. The higher concentrations may be far more than the crystal can dissolve.", "Scattering by the defect's spin, or by its hopping between equivalent distortions, is left out.", "In r²SCAN the defect has less symmetry in the small supercell than in the large one. So where HSE06 and PBEsol split neighbours or stiffnesses that are alike in r²SCAN, that's probably their small supercell's doing.", "Spin–orbit coupling is left out.", "In r²SCAN, the added resistivity at 1e20 per cm³ changes by 5.7% without the finest mesh of wavevectors, by relaxation times, and by 1.1% if the second neighbours' own force constants come from the strain alone.", "In the small supercell, one k-point leaves a force of up to 0.12 eV/Å in r²SCAN on the structure that was relaxed with several. So the defect feels its periodic images strongly there, and the other methods' differences from r²SCAN are less sure.", "The pure crystal's own force constants and scattering rates were calculated once beforehand, in 93 core-hours, which the runs below leave out."]}, "run_times": ["r²SCAN relaxation in VASP, 2 runs (64 to 216 atoms): 593 to 3,713 s each on 32 vCPUs (AMD EPYC, Intel Xeon).", "r²SCAN relaxation in VASP (64 atoms): 302 s on 16 vCPUs (AMD EPYC).", "r²SCAN force constants in VASP (64 atoms): 1,730 s on 16 vCPUs (AMD EPYC).", "the change in the force constants, and the supercell's stability, 4 runs: 1 to 2 s each on 4 vCPUs (AMD EPYC, Intel Xeon).", "r²SCAN force constants in VASP, 2 runs (216 atoms): 1,794 to 2,413 s each on 32 vCPUs (AMD EPYC).", "the T-matrix, and the Boltzmann equation in phono3py, 3 runs: 241 to 365 s each on 16 vCPUs (AMD EPYC).", "the scattering's phase shifts, for any resonances, 3 runs: 79 to 96 s each on 16 vCPUs (AMD EPYC, Intel Xeon).", "HSE06 relaxation in VASP (64 atoms): 532 s on 16 vCPUs (AMD EPYC).", "HSE06 single point, with the orbitals' phases, in VASP (64 atoms): 246 s on 16 vCPUs (AMD EPYC).", "HSE06 force constants in VASP (64 atoms): 1,349 s on 16 vCPUs (AMD EPYC).", "PBEsol relaxation in VASP (64 atoms): 91 s on 16 vCPUs (AMD EPYC).", "PBEsol force constants in VASP (64 atoms): 403 s on 16 vCPUs (Intel Xeon)."]}